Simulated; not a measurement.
{"material": "amorphous Si₀.₅Zr₀.₅O₁.₇₁N₀.₁₉ on 4H-SiC", "family": "amorphous insulators on GaN and silicon carbide", "design": {"channel": "4H-SiC", "host": "Zr", "guest": "Si", "share": 0.5, "nitrogen": 0.1}, "what": "one periodic stack of amorphous Si₀.₅Zr₀.₅O₁.₇₁N₀.₁₉ and 4H-SiC(0001), with two interfaces", "formula": "Zr18C120H24N8O72Si138", "method": "Quenched from the melt with the learned potential PET-MAD, and partly relaxed in r²SCAN with the channel's inner planes held. The barriers use this stack's line-up, HSE06 edges for the channel, and dielectric-dependent PBE0 edges for the vibrating glass. The channel is two mirrored halves, whose backs are capped with hydrogen and face each other across a gap.", "check_against_measurements": {"summary": "Barriers for holes were compared with 18 photoemission values from three groups, mostly of simple oxides on GaN. A change of insulator within one group's values was 0.63 eV off, against 1.03 eV for predicting no change, but among the metal oxides alone it was hardly better than predicting no change. Barriers for electrons failed the same check (1.6 eV off, no better than no change), and oxynitrides, the interface's own dipole and the other properties are unchecked.", "properties": {"barrier for holes": {"bar": "missed, with an error in a change of 0.63 eV, where 0.5 was allowed and predicting no change gives 1.03", "least_change_taken_as_resolved": "0.65 eV"}}, "failed": {"barrier for electrons": "an error in a change of 1.63 eV, against a bar of 0.50 and 1.60 for predicting no change"}}, "known_limit": "Against 12 measured cases on GaN and SiC, ten of this method's conduction edges were within about 0.8 eV, as often high as low. MgO's was about 3 eV too low, and that of an oxide of Al and Ti 1.5 eV too high. So a change in the barrier for electrons between insulators was no better than predicting none.", "caveats": ["By our own rule, a cell is partly crystallised if its cations' strongest Bragg peak is over half a perfect crystal's. Glassy ones have 0.15 to 0.4 of it, and some lie between.", "The hybrid's gaps of these glasses can miss those of real films by about 2 eV either way. Silica's is 9.9 eV against a measured 8.9 (Afanas'ev and Stesmans, 2000), and MgO's barriers on GaN are 2.3 eV for holes and 0.1 for electrons, against a measured 1.2 and 2.8 (Supardan and colleagues, 2019)."], "against_photoemission": "This very pair wasn't compared. In the check's SiO₂ on 4H-SiC, the insulator's conduction edge over the channel's valence edge is 0.13 eV above one group's measured value, and the barrier for holes is 0.88 eV above one group's measured value. Nitrogen moves the valence edge, and this design may miss by another amount.", "quench_ps": 13.8, "partly_crystallised": false, "strongest_bragg_peak_of_the_cations": 0.211, "barriers_ev": {"electrons": 1.508, "holes": 1.426}, "r2scan_gap_at_one_k_point_ev": 1.615, "largest_force_left_ev_angstrom": 0.083, "structure_from_learned_potential": {"lattice_angstrom": [[9.228, 5.328, 0.0], [-9.228, 5.328, 0.0], [0.0, 0.0, 45.822]], "sites_fractional": [["Si", 0.9994, 0.5008, 0.5964], ["Si", 0.1741, 0.8365, 0.5977], ["Si", 0.0012, 0.0024, 0.6001], ["Si", 0.1643, 0.3368, 0.5989], ["Si", 0.333, 0.6703, 0.5979], ["Si", 0.3366, 0.1697, 0.5994], ["Si", 0.4972, 0.5041, 0.5958], ["Si", 0.6642, 0.8356, 0.5996], ["Si", 0.5051, 0.0116, 0.5973], ["Si", 0.6697, 0.3457, 0.5993], ["Si", 0.8349, 0.6712, 0.5977], ["Si", 0.8316, 0.1676, 0.5991], ["C", 0.1677, 0.6683, 0.5838], ["C", 0.3358, 0.0047, 0.584], ["C", 0.168, 0.1696, 0.5862], ["C", 0.3298, 0.5034, 0.5839], ["C", 0.5001, 0.8384, 0.5852], ["C", 0.5003, 0.3367, 0.5847], ["C", 0.6679, 0.672, 0.5844], ["C", 0.833, 0.0003, 0.5858], ["C", 0.6707, 0.1772, 0.5847], ["C", 0.8347, 0.5055, 0.584], ["C", 0.0044, 0.8373, 0.5858], ["C", 0.9975, 0.3324, 0.5842], ["Si", 0.1671, 0.667, 0.5428], ["Si", 0.3337, 0.0009, 0.543], ["Si", 0.1667, 0.1671, 0.544], ["Si", 0.332, 0.5005, 0.5429], ["Si", 0.5, 0.834, 0.5434], ["Si", 0.5, 0.3332, 0.5433], ["Si", 0.6672, 0.6682, 0.5431], ["Si", 0.8333, 0.9998, 0.5439], ["Si", 0.6678, 0.1693, 0.5434], ["Si", 0.833, 0.5004, 0.5429], ["Si", 0.0008, 0.8342, 0.5436], ["Si", 0.9992, 0.3325, 0.5432], ["C", 0.1667, 0.5, 0.5295], ["C", 0.3333, 0.8333, 0.5295], ["C", 0.1667, 1.0, 0.5295], ["C", 0.3333, 0.3333, 0.5295], ["C", 0.5, 0.6667, 0.5295], ["C", 0.5, 0.1667, 0.5295], ["C", 0.6667, 0.5, 0.5295], ["C", 0.8333, 0.8333, 0.5295], ["C", 0.6667, 1.0, 0.5295], ["C", 0.8333, 0.3333, 0.5295], ["C", 0.0, 0.6667, 0.5295], ["C", 0.0, 0.1667, 0.5295], ["Si", 0.1667, 0.5, 0.4882], ["Si", 0.3333, 0.8333, 0.4882], ["Si", 0.1667, 1.0, 0.4882], ["Si", 0.3333, 0.3333, 0.4882], ["Si", 0.5, 0.6667, 0.4882], ["Si", 0.5, 0.1667, 0.4882], ["Si", 0.6667, 0.5, 0.4882], ["Si", 0.8333, 0.8333, 0.4882], ["Si", 0.6667, 1.0, 0.4882], ["Si", 0.8333, 0.3333, 0.4882], ["Si", 0.0, 0.6667, 0.4882], ["Si", 0.0, 0.1667, 0.4882], ["C", 0.1667, 0.6667, 0.4744], ["C", 0.3333, 0.0, 0.4744], ["C", 0.1667, 0.1667, 0.4744], ["C", 0.3333, 0.5, 0.4744], ["C", 0.5, 0.8333, 0.4744], ["C", 0.5, 0.3333, 0.4744], ["C", 0.6667, 0.6667, 0.4744], ["C", 0.8333, 0.0, 0.4744], ["C", 0.6667, 0.1667, 0.4744], ["C", 0.8333, 0.5, 0.4744], ["C", 0.0, 0.8333, 0.4744], ["C", 0.0, 0.3333, 0.4744], ["Si", 0.1667, 0.6667, 0.4332], ["Si", 0.3333, 0.0, 0.4332], ["Si", 0.1667, 0.1667, 0.4332], ["Si", 0.3333, 0.5, 0.4332], ["Si", 0.5, 0.8333, 0.4332], ["Si", 0.5, 0.3333, 0.4332], ["Si", 0.6667, 0.6667, 0.4332], ["Si", 0.8333, 0.0, 0.4332], ["Si", 0.6667, 0.1667, 0.4332], ["Si", 0.8333, 0.5, 0.4332], ["Si", 0.0, 0.8333, 0.4332], ["Si", 0.0, 0.3333, 0.4332], ["C", 1.0, 0.5, 0.4196], ["C", 0.1667, 0.8333, 0.4196], ["C", 0.0, 0.0, 0.4196], ["C", 0.1667, 0.3333, 0.4196], ["C", 0.3333, 0.6667, 0.4196], ["C", 0.3333, 0.1667, 0.4196], ["C", 0.5, 0.5, 0.4196], ["C", 0.6667, 0.8333, 0.4196], ["C", 0.5, 1.0, 0.4196], ["C", 0.6667, 0.3333, 0.4196], ["C", 0.8333, 0.6667, 0.4196], ["C", 0.8333, 0.1667, 0.4196], ["Si", 1.0, 0.5, 0.3783], ["Si", 0.1667, 0.8333, 0.3783], ["Si", 0.0, 0.0, 0.3783], ["Si", 0.1667, 0.3333, 0.3783], ["Si", 0.3333, 0.6667, 0.3783], ["Si", 0.3333, 0.1667, 0.3783], ["Si", 0.5, 0.5, 0.3783], ["Si", 0.6667, 0.8333, 0.3783], ["Si", 0.5, 1.0, 0.3783], ["Si", 0.6667, 0.3333, 0.3783], ["Si", 0.8333, 0.6667, 0.3783], ["Si", 0.8333, 0.1667, 0.3783], ["C", 0.1667, 0.6667, 0.3645], ["C", 0.3333, 0.0, 0.3645], ["C", 0.1667, 0.1667, 0.3645], ["C", 0.3333, 0.5, 0.3645], ["C", 0.5, 0.8333, 0.3645], ["C", 0.5, 0.3333, 0.3645], ["C", 0.6667, 0.6667, 0.3645], ["C", 0.8333, 0.0, 0.3645], ["C", 0.6667, 0.1667, 0.3645], ["C", 0.8333, 0.5, 0.3645], ["C", 0.0, 0.8333, 0.3645], ["C", 0.0, 0.3333, 0.3645], ["H", 0.1667, 0.6667, 0.3411], ["H", 0.3333, 0.0, 0.3411], ["H", 0.1667, 0.1667, 0.3411], ["H", 0.3333, 0.5, 0.3411], ["H", 0.5, 0.8333, 0.3411], ["H", 0.5, 0.3333, 0.3411], ["H", 0.6667, 0.6667, 0.3411], ["H", 0.8333, 0.0, 0.3411], ["H", 0.6667, 0.1667, 0.3411], ["H", 0.8333, 0.5, 0.3411], ["H", 0.0, 0.8333, 0.3411], ["H", 0.0, 0.3333, 0.3411], ["Si", 0.9977, 0.501, 0.0008], ["Si", 0.1592, 0.8309, 0.0005], ["Si", 0.9982, 0.9995, 0.9988], ["Si", 0.1616, 0.3314, 0.998], ["Si", 0.3272, 0.668, 0.9994], ["Si", 0.3356, 0.1675, 0.9998], ["Si", 0.498, 0.5016, 0.0071], ["Si", 0.6627, 0.8402, 0.9978], ["Si", 0.4905, 0.9952, 0.0], ["Si", 0.6702, 0.3372, 0.0005], ["Si", 0.8332, 0.6657, 0.0002], ["Si", 0.8273, 0.1652, 0.9978], ["C", 0.163, 0.6661, 0.0146], ["C", 0.3276, 0.9994, 0.0142], ["C", 0.1674, 0.1681, 0.0122], ["C", 0.3295, 0.4996, 0.0127], ["C", 0.4959, 0.8318, 0.0137], ["C", 0.5012, 0.3357, 0.0137], ["C", 0.6657, 0.6707, 0.0119], ["C", 0.8319, 0.0013, 0.0126], ["C", 0.6617, 0.166, 0.0131], ["C", 0.8323, 0.5012, 0.0153], ["C", 0.9947, 0.833, 0.014], ["C", 0.9965, 0.3319, 0.0125], ["Si", 0.1661, 0.6669, 0.0552], ["Si", 0.332, 0.9996, 0.055], ["Si", 0.1662, 0.1664, 0.0542], ["Si", 0.3319, 0.4998, 0.0553], ["Si", 0.4994, 0.8337, 0.0547], ["Si", 0.5003, 0.333, 0.0558], ["Si", 0.6674, 0.6686, 0.0551], ["Si", 0.833, 0.0006, 0.0542], ["Si", 0.6663, 0.1665, 0.0545], ["Si", 0.8339, 0.5003, 0.0556], ["Si", 0.9993, 0.8333, 0.055], ["Si", 0.9989, 0.3323, 0.0543], ["C", 0.1667, 0.5, 0.0686], ["C", 0.3333, 0.8333, 0.0686], ["C", 0.1667, 1.0, 0.0686], ["C", 0.3333, 0.3333, 0.0686], ["C", 0.5, 0.6667, 0.0686], ["C", 0.5, 0.1667, 0.0686], ["C", 0.6667, 0.5, 0.0686], ["C", 0.8333, 0.8333, 0.0686], ["C", 0.6667, 1.0, 0.0686], ["C", 0.8333, 0.3333, 0.0686], ["C", 0.0, 0.6667, 0.0686], ["C", 0.0, 0.1667, 0.0686], ["Si", 0.1667, 0.5, 0.1099], ["Si", 0.3333, 0.8333, 0.1099], ["Si", 0.1667, 1.0, 0.1099], ["Si", 0.3333, 0.3333, 0.1099], ["Si", 0.5, 0.6667, 0.1099], ["Si", 0.5, 0.1667, 0.1099], ["Si", 0.6667, 0.5, 0.1099], ["Si", 0.8333, 0.8333, 0.1099], ["Si", 0.6667, 1.0, 0.1099], ["Si", 0.8333, 0.3333, 0.1099], ["Si", 0.0, 0.6667, 0.1099], ["Si", 0.0, 0.1667, 0.1099], ["C", 0.1667, 0.6667, 0.1237], ["C", 0.3333, 0.0, 0.1237], ["C", 0.1667, 0.1667, 0.1237], ["C", 0.3333, 0.5, 0.1237], ["C", 0.5, 0.8333, 0.1237], ["C", 0.5, 0.3333, 0.1237], ["C", 0.6667, 0.6667, 0.1237], ["C", 0.8333, 0.0, 0.1237], ["C", 0.6667, 0.1667, 0.1237], ["C", 0.8333, 0.5, 0.1237], ["C", 0.0, 0.8333, 0.1237], ["C", 0.0, 0.3333, 0.1237], ["Si", 0.1667, 0.6667, 0.1649], ["Si", 0.3333, 0.0, 0.1649], ["Si", 0.1667, 0.1667, 0.1649], ["Si", 0.3333, 0.5, 0.1649], ["Si", 0.5, 0.8333, 0.1649], ["Si", 0.5, 0.3333, 0.1649], ["Si", 0.6667, 0.6667, 0.1649], ["Si", 0.8333, 0.0, 0.1649], ["Si", 0.6667, 0.1667, 0.1649], ["Si", 0.8333, 0.5, 0.1649], ["Si", 0.0, 0.8333, 0.1649], ["Si", 0.0, 0.3333, 0.1649], ["C", 1.0, 0.5, 0.1785], ["C", 0.1667, 0.8333, 0.1785], ["C", 0.0, 0.0, 0.1785], ["C", 0.1667, 0.3333, 0.1785], ["C", 0.3333, 0.6667, 0.1785], ["C", 0.3333, 0.1667, 0.1785], ["C", 0.5, 0.5, 0.1785], ["C", 0.6667, 0.8333, 0.1785], ["C", 0.5, 1.0, 0.1785], ["C", 0.6667, 0.3333, 0.1785], ["C", 0.8333, 0.6667, 0.1785], ["C", 0.8333, 0.1667, 0.1785], ["Si", 1.0, 0.5, 0.2198], ["Si", 0.1667, 0.8333, 0.2198], ["Si", 0.0, 0.0, 0.2198], ["Si", 0.1667, 0.3333, 0.2198], ["Si", 0.3333, 0.6667, 0.2198], ["Si", 0.3333, 0.1667, 0.2198], ["Si", 0.5, 0.5, 0.2198], ["Si", 0.6667, 0.8333, 0.2198], ["Si", 0.5, 1.0, 0.2198], ["Si", 0.6667, 0.3333, 0.2198], ["Si", 0.8333, 0.6667, 0.2198], ["Si", 0.8333, 0.1667, 0.2198], ["C", 0.1667, 0.6667, 0.2336], ["C", 0.3333, 0.0, 0.2336], ["C", 0.1667, 0.1667, 0.2336], ["C", 0.3333, 0.5, 0.2336], ["C", 0.5, 0.8333, 0.2336], ["C", 0.5, 0.3333, 0.2336], ["C", 0.6667, 0.6667, 0.2336], ["C", 0.8333, 0.0, 0.2336], ["C", 0.6667, 0.1667, 0.2336], ["C", 0.8333, 0.5, 0.2336], ["C", 0.0, 0.8333, 0.2336], ["C", 0.0, 0.3333, 0.2336], ["H", 0.1667, 0.6667, 0.2569], ["H", 0.3333, 0.0, 0.2569], ["H", 0.1667, 0.1667, 0.2569], ["H", 0.3333, 0.5, 0.2569], ["H", 0.5, 0.8333, 0.2569], ["H", 0.5, 0.3333, 0.2569], ["H", 0.6667, 0.6667, 0.2569], ["H", 0.8333, 0.0, 0.2569], ["H", 0.6667, 0.1667, 0.2569], ["H", 0.8333, 0.5, 0.2569], ["H", 0.0, 0.8333, 0.2569], ["H", 0.0, 0.3333, 0.2569], ["N", 0.1618, 0.6579, 0.6818], ["O", 0.8935, 0.0081, 0.8051], ["Si", 0.7463, 0.5288, 0.6558], ["O", 0.9422, 0.5714, 0.8615], ["Zr", 0.0711, 0.9736, 0.9242], ["O", 0.6312, 0.5462, 0.6766], ["N", 0.1822, 0.1344, 0.8075], ["Si", 0.5465, 0.3337, 0.852], ["O", 0.1625, 0.8056, 0.7464], ["O", 0.1176, 0.3242, 0.7162], ["Zr", 0.1483, 0.3554, 0.9196], ["O", 0.9319, 0.5595, 0.7342], ["O", 0.0057, 0.3968, 0.8997], ["O", 0.1546, 0.3478, 0.6341], ["Zr", 0.837, 0.6544, 0.8396], ["O", 0.414, 0.2766, 0.8747], ["O", 0.4728, 0.2463, 0.8205], ["N", 0.8473, 0.2519, 0.7395], ["O", 0.977, 0.5022, 0.965], ["Si", 0.5946, 0.8204, 0.7291], ["Si", 0.8975, 0.89, 0.7406], ["O", 0.4326, 0.9865, 0.7917], ["N", 0.2802, 0.9922, 0.9212], ["N", 0.1454, 0.6899, 0.8995], ["Zr", 0.3701, 0.9629, 0.7522], ["O", 0.6189, 0.232, 0.8585], ["Si", 0.9849, 0.5374, 0.8944], ["O", 0.8879, 0.8268, 0.9043], ["O", 0.233, 0.2082, 0.6832], ["Zr", 0.0444, 0.7239, 0.7057], ["O", 0.1445, 0.8203, 0.9655], ["O", 0.3281, 0.6757, 0.6357], ["O", 0.977, 0.4645, 0.7821], ["O", 0.6266, 0.1749, 0.6835], ["Zr", 0.6331, 0.5956, 0.7745], ["O", 0.9219, 0.3338, 0.6875], ["Si", 0.4268, 0.0926, 0.9434], ["O", 0.6707, 0.7347, 0.8063], ["O", 0.5213, 0.0348, 0.6327], ["Zr", 0.653, 0.0052, 0.935], ["O", 0.4885, 0.5183, 0.6305], ["O", 0.3561, 0.6752, 0.862], ["O", 0.6566, 0.8552, 0.9628], ["Zr", 0.5868, 0.0909, 0.8225], ["O", 0.5559, 0.1446, 0.9187], ["Si", 0.8347, 0.5033, 0.951], ["O", 0.3504, 0.1622, 0.6348], ["O", 0.3223, 0.4962, 0.6831], ["Zr", 0.0452, 0.0202, 0.6778], ["O", 0.0067, 0.9959, 0.9636], ["Zr", 0.2669, 0.7812, 0.9353], ["O", 0.6015, 0.8242, 0.6927], ["Si", 0.8996, 0.2929, 0.776], ["O", 0.6404, 0.5046, 0.851], ["O", 0.7594, 0.9185, 0.7403], ["O", 0.4574, 0.8189, 0.9131], ["Zr", 0.3999, 0.0873, 0.6705], ["O", 0.8456, 0.7346, 0.7575], ["O", 0.8501, 0.5116, 0.9164], ["Si", 0.2732, 0.7717, 0.6568], ["O", 0.655, 0.9549, 0.832], ["O", 0.116, 0.1623, 0.9092], ["Zr", 0.227, 0.7586, 0.853], ["O", 0.8286, 0.6667, 0.6338], ["O", 0.4102, 0.8992, 0.6748], ["O", 0.8083, 0.8453, 0.8533], ["O", 0.4924, 0.8872, 0.7379], ["O", 0.6891, 0.3621, 0.9648], ["Si", 0.1258, 0.9804, 0.8283], ["O", 0.6242, 0.3883, 0.7408], ["Si", 0.9423, 0.2305, 0.7125], ["O", 0.927, 0.8458, 0.7063], ["O", 0.0006, 0.9947, 0.636], ["O", 0.8076, 0.1548, 0.9625], ["O", 0.2044, 0.8367, 0.6332], ["O", 0.8949, 0.087, 0.692], ["O", 0.7966, 0.5631, 0.8006], ["O", 0.3327, 0.5244, 0.9087], ["Si", 0.4348, 0.6787, 0.8923], ["O", 0.3803, 0.1791, 0.7667], ["Si", 0.0338, 0.1067, 0.7838], ["O", 0.6437, 0.8314, 0.6361], ["Si", 0.2674, 0.3488, 0.7023], ["N", 0.1816, 0.955, 0.8596], ["O", 0.419, 0.1318, 0.7175], ["Si", 0.7612, 0.8442, 0.8887], ["N", 0.4699, 0.984, 0.9632], ["Zr", 0.5214, 0.6403, 0.6645], ["O", 0.0285, 0.2563, 0.7826], ["O", 0.9969, 0.835, 0.8134], ["Si", 0.4532, 0.2731, 0.737], ["Si", 0.754, 0.8911, 0.8224], ["O", 0.7555, 0.2101, 0.7963], ["O", 0.4368, 0.4223, 0.7887], ["Zr", 0.6634, 0.0263, 0.6641], ["Zr", 0.7819, 0.3779, 0.715], ["O", 0.6779, 0.3815, 0.6353], ["O", 0.1825, 0.9381, 0.6844], ["N", 0.0421, 0.0385, 0.7518], ["O", 0.3036, 0.6588, 0.9648], ["O", 0.8145, 0.1487, 0.6346], ["O", 0.3736, 0.1836, 0.9645], ["O", 0.8293, 0.6437, 0.9646], ["O", 0.858, 0.5397, 0.6812], ["O", 0.5993, 0.7052, 0.8901], ["Zr", 0.0999, 0.457, 0.663], ["Zr", 0.0016, 0.657, 0.7798], ["O", 0.4219, 0.9523, 0.8538], ["O", 0.1606, 0.3379, 0.9629], ["O", 0.3814, 0.3662, 0.7268], ["O", 0.1488, 0.71, 0.8128], ["Zr", 0.391, 0.0807, 0.8815], ["Si", 0.3606, 0.2531, 0.7972], ["O", 0.7607, 0.9857, 0.9008], ["O", 0.0027, 0.5019, 0.6317], ["O", 0.5459, 0.6633, 0.7435]]}, "structure_after_r2scan": {"lattice_angstrom": [[9.228, 5.328, 0.0], [-9.228, 5.328, 0.0], [0.0, 0.0, 45.822]], "sites_fractional": [["Si", 0.9995, 0.4979, 0.5963], ["Si", 0.1753, 0.8336, 0.5976], ["Si", 0.0021, 0.9992, 0.5996], ["Si", 0.1657, 0.3337, 0.5983], ["Si", 0.3334, 0.6667, 0.5974], ["Si", 0.3372, 0.1664, 0.5994], ["Si", 0.4979, 0.5007, 0.5959], ["Si", 0.6642, 0.8319, 0.5994], ["Si", 0.5056, 0.0086, 0.5974], ["Si", 0.6699, 0.342, 0.599], ["Si", 0.8356, 0.6674, 0.598], ["Si", 0.8328, 0.1646, 0.5988], ["C", 0.1679, 0.6655, 0.5837], ["C", 0.3364, 0.002, 0.5839], ["C", 0.1688, 0.1668, 0.5859], ["C", 0.3313, 0.5008, 0.5836], ["C", 0.5004, 0.8357, 0.5851], ["C", 0.5007, 0.3339, 0.5847], ["C", 0.6688, 0.6689, 0.5845], ["C", 0.8335, 0.9974, 0.5856], ["C", 0.6712, 0.1741, 0.5847], ["C", 0.835, 0.5025, 0.5838], ["C", 0.0048, 0.8338, 0.5858], ["C", 0.9984, 0.3301, 0.584], ["Si", 0.1671, 0.6664, 0.5428], ["Si", 0.3339, 0.0005, 0.5431], ["Si", 0.167, 0.1665, 0.5439], ["Si", 0.3322, 0.5001, 0.5428], ["Si", 0.5, 0.8336, 0.5434], ["Si", 0.5, 0.3327, 0.5433], ["Si", 0.6675, 0.6677, 0.5432], ["Si", 0.8333, 0.9992, 0.5438], ["Si", 0.6679, 0.1688, 0.5434], ["Si", 0.8331, 0.4999, 0.5429], ["Si", 0.001, 0.8334, 0.5437], ["Si", 0.9992, 0.332, 0.5431], ["C", 0.1667, 0.5, 0.5295], ["C", 0.3333, 0.8333, 0.5295], ["C", 0.1667, 1.0, 0.5295], ["C", 0.3333, 0.3333, 0.5295], ["C", 0.5, 0.6667, 0.5295], ["C", 0.5, 0.1667, 0.5295], ["C", 0.6667, 0.5, 0.5295], ["C", 0.8333, 0.8333, 0.5295], ["C", 0.6667, 1.0, 0.5295], ["C", 0.8333, 0.3333, 0.5295], ["C", 0.0, 0.6667, 0.5295], ["C", 0.0, 0.1667, 0.5295], ["Si", 0.1667, 0.5, 0.4882], ["Si", 0.3333, 0.8333, 0.4882], ["Si", 0.1667, 1.0, 0.4882], ["Si", 0.3333, 0.3333, 0.4882], ["Si", 0.5, 0.6667, 0.4882], ["Si", 0.5, 0.1667, 0.4882], ["Si", 0.6667, 0.5, 0.4882], ["Si", 0.8333, 0.8333, 0.4882], ["Si", 0.6667, 1.0, 0.4882], ["Si", 0.8333, 0.3333, 0.4882], ["Si", 0.0, 0.6667, 0.4882], ["Si", 0.0, 0.1667, 0.4882], ["C", 0.1667, 0.6667, 0.4744], ["C", 0.3333, 0.0, 0.4744], ["C", 0.1667, 0.1667, 0.4744], ["C", 0.3333, 0.5, 0.4744], ["C", 0.5, 0.8333, 0.4744], ["C", 0.5, 0.3333, 0.4744], ["C", 0.6667, 0.6667, 0.4744], ["C", 0.8333, 0.0, 0.4744], ["C", 0.6667, 0.1667, 0.4744], ["C", 0.8333, 0.5, 0.4744], ["C", 0.0, 0.8333, 0.4744], ["C", 0.0, 0.3333, 0.4744], ["Si", 0.1667, 0.6667, 0.4332], ["Si", 0.3333, 0.0, 0.4332], ["Si", 0.1667, 0.1667, 0.4332], ["Si", 0.3333, 0.5, 0.4332], ["Si", 0.5, 0.8333, 0.4332], ["Si", 0.5, 0.3333, 0.4332], ["Si", 0.6667, 0.6667, 0.4332], ["Si", 0.8333, 0.0, 0.4332], ["Si", 0.6667, 0.1667, 0.4332], ["Si", 0.8333, 0.5, 0.4332], ["Si", 0.0, 0.8333, 0.4332], ["Si", 0.0, 0.3333, 0.4332], ["C", 1.0, 0.5, 0.4196], ["C", 0.1667, 0.8333, 0.4196], ["C", 0.0, 0.0, 0.4196], ["C", 0.1667, 0.3333, 0.4196], ["C", 0.3333, 0.6667, 0.4196], ["C", 0.3333, 0.1667, 0.4196], ["C", 0.5, 0.5, 0.4196], ["C", 0.6667, 0.8333, 0.4196], ["C", 0.5, 1.0, 0.4196], ["C", 0.6667, 0.3333, 0.4196], ["C", 0.8333, 0.6667, 0.4196], ["C", 0.8333, 0.1667, 0.4196], ["Si", 1.0, 0.5, 0.3783], ["Si", 0.1667, 0.8333, 0.3783], ["Si", 0.0, 0.0, 0.3783], ["Si", 0.1667, 0.3333, 0.3783], ["Si", 0.3333, 0.6667, 0.3783], ["Si", 0.3333, 0.1667, 0.3783], ["Si", 0.5, 0.5, 0.3783], ["Si", 0.6667, 0.8333, 0.3783], ["Si", 0.5, 1.0, 0.3783], ["Si", 0.6667, 0.3333, 0.3783], ["Si", 0.8333, 0.6667, 0.3783], ["Si", 0.8333, 0.1667, 0.3783], ["C", 0.1667, 0.6667, 0.3645], ["C", 0.3333, 0.0, 0.3645], ["C", 0.1667, 0.1667, 0.3645], ["C", 0.3333, 0.5, 0.3645], ["C", 0.5, 0.8333, 0.3645], ["C", 0.5, 0.3333, 0.3645], ["C", 0.6667, 0.6667, 0.3645], ["C", 0.8333, 0.0, 0.3645], ["C", 0.6667, 0.1667, 0.3645], ["C", 0.8333, 0.5, 0.3645], ["C", 0.0, 0.8333, 0.3645], ["C", 0.0, 0.3333, 0.3645], ["H", 0.1667, 0.6667, 0.3411], ["H", 0.3333, 0.0, 0.3411], ["H", 0.1667, 0.1667, 0.3411], ["H", 0.3333, 0.5, 0.3411], ["H", 0.5, 0.8333, 0.3411], ["H", 0.5, 0.3333, 0.3411], ["H", 0.6667, 0.6667, 0.3411], ["H", 0.8333, 0.0, 0.3411], ["H", 0.6667, 0.1667, 0.3411], ["H", 0.8333, 0.5, 0.3411], ["H", 0.0, 0.8333, 0.3411], ["H", 0.0, 0.3333, 0.3411], ["Si", 0.9984, 0.4992, 0.0008], ["Si", 0.1598, 0.8297, 0.0], ["Si", 0.9983, 0.9976, 0.9992], ["Si", 0.162, 0.3294, 0.9982], ["Si", 0.3285, 0.6658, 1.0], ["Si", 0.336, 0.1644, 0.9994], ["Si", 0.4979, 0.4997, 0.0067], ["Si", 0.6635, 0.8371, 0.9982], ["Si", 0.4919, 0.9927, 1.0], ["Si", 0.6706, 0.3352, 0.0003], ["Si", 0.8333, 0.6634, 1.0], ["Si", 0.828, 0.1628, 0.9979], ["C", 0.1635, 0.6652, 0.0143], ["C", 0.3284, 0.9972, 0.014], ["C", 0.1682, 0.1662, 0.0122], ["C", 0.3296, 0.4974, 0.0131], ["C", 0.497, 0.8299, 0.014], ["C", 0.5009, 0.3335, 0.0133], ["C", 0.6662, 0.6682, 0.012], ["C", 0.8323, 0.9996, 0.0129], ["C", 0.6623, 0.1643, 0.0129], ["C", 0.8327, 0.4993, 0.0152], ["C", 0.9952, 0.8309, 0.0139], ["C", 0.9969, 0.3304, 0.0125], ["Si", 0.1661, 0.6669, 0.055], ["Si", 0.3318, 0.999, 0.0548], ["Si", 0.1666, 0.166, 0.0541], ["Si", 0.332, 0.4994, 0.0553], ["Si", 0.4996, 0.8333, 0.0547], ["Si", 0.5001, 0.3327, 0.0555], ["Si", 0.6673, 0.6679, 0.0551], ["Si", 0.8329, 0.0003, 0.0542], ["Si", 0.6664, 0.1663, 0.0543], ["Si", 0.8339, 0.4999, 0.0554], ["Si", 0.9993, 0.8326, 0.0548], ["Si", 0.9988, 0.3319, 0.0542], ["C", 0.1667, 0.5, 0.0686], ["C", 0.3333, 0.8333, 0.0686], ["C", 0.1667, 1.0, 0.0686], ["C", 0.3333, 0.3333, 0.0686], ["C", 0.5, 0.6667, 0.0686], ["C", 0.5, 0.1667, 0.0686], ["C", 0.6667, 0.5, 0.0686], ["C", 0.8333, 0.8333, 0.0686], ["C", 0.6667, 1.0, 0.0686], ["C", 0.8333, 0.3333, 0.0686], ["C", 0.0, 0.6667, 0.0686], ["C", 0.0, 0.1667, 0.0686], ["Si", 0.1667, 0.5, 0.1099], ["Si", 0.3333, 0.8333, 0.1099], ["Si", 0.1667, 1.0, 0.1099], ["Si", 0.3333, 0.3333, 0.1099], ["Si", 0.5, 0.6667, 0.1099], ["Si", 0.5, 0.1667, 0.1099], ["Si", 0.6667, 0.5, 0.1099], ["Si", 0.8333, 0.8333, 0.1099], ["Si", 0.6667, 1.0, 0.1099], ["Si", 0.8333, 0.3333, 0.1099], ["Si", 0.0, 0.6667, 0.1099], ["Si", 0.0, 0.1667, 0.1099], ["C", 0.1667, 0.6667, 0.1237], ["C", 0.3333, 0.0, 0.1237], ["C", 0.1667, 0.1667, 0.1237], ["C", 0.3333, 0.5, 0.1237], ["C", 0.5, 0.8333, 0.1237], ["C", 0.5, 0.3333, 0.1237], ["C", 0.6667, 0.6667, 0.1237], ["C", 0.8333, 0.0, 0.1237], ["C", 0.6667, 0.1667, 0.1237], ["C", 0.8333, 0.5, 0.1237], ["C", 0.0, 0.8333, 0.1237], ["C", 0.0, 0.3333, 0.1237], ["Si", 0.1667, 0.6667, 0.1649], ["Si", 0.3333, 0.0, 0.1649], ["Si", 0.1667, 0.1667, 0.1649], ["Si", 0.3333, 0.5, 0.1649], ["Si", 0.5, 0.8333, 0.1649], ["Si", 0.5, 0.3333, 0.1649], ["Si", 0.6667, 0.6667, 0.1649], ["Si", 0.8333, 0.0, 0.1649], ["Si", 0.6667, 0.1667, 0.1649], ["Si", 0.8333, 0.5, 0.1649], ["Si", 0.0, 0.8333, 0.1649], ["Si", 0.0, 0.3333, 0.1649], ["C", 1.0, 0.5, 0.1785], ["C", 0.1667, 0.8333, 0.1785], ["C", 0.0, 0.0, 0.1785], ["C", 0.1667, 0.3333, 0.1785], ["C", 0.3333, 0.6667, 0.1785], ["C", 0.3333, 0.1667, 0.1785], ["C", 0.5, 0.5, 0.1785], ["C", 0.6667, 0.8333, 0.1785], ["C", 0.5, 1.0, 0.1785], ["C", 0.6667, 0.3333, 0.1785], ["C", 0.8333, 0.6667, 0.1785], ["C", 0.8333, 0.1667, 0.1785], ["Si", 1.0, 0.5, 0.2198], ["Si", 0.1667, 0.8333, 0.2198], ["Si", 0.0, 0.0, 0.2198], ["Si", 0.1667, 0.3333, 0.2198], ["Si", 0.3333, 0.6667, 0.2198], ["Si", 0.3333, 0.1667, 0.2198], ["Si", 0.5, 0.5, 0.2198], ["Si", 0.6667, 0.8333, 0.2198], ["Si", 0.5, 1.0, 0.2198], ["Si", 0.6667, 0.3333, 0.2198], ["Si", 0.8333, 0.6667, 0.2198], ["Si", 0.8333, 0.1667, 0.2198], ["C", 0.1667, 0.6667, 0.2336], ["C", 0.3333, 0.0, 0.2336], ["C", 0.1667, 0.1667, 0.2336], ["C", 0.3333, 0.5, 0.2336], ["C", 0.5, 0.8333, 0.2336], ["C", 0.5, 0.3333, 0.2336], ["C", 0.6667, 0.6667, 0.2336], ["C", 0.8333, 0.0, 0.2336], ["C", 0.6667, 0.1667, 0.2336], ["C", 0.8333, 0.5, 0.2336], ["C", 0.0, 0.8333, 0.2336], ["C", 0.0, 0.3333, 0.2336], ["H", 0.1667, 0.6667, 0.2569], ["H", 0.3333, 0.0, 0.2569], ["H", 0.1667, 0.1667, 0.2569], ["H", 0.3333, 0.5, 0.2569], ["H", 0.5, 0.8333, 0.2569], ["H", 0.5, 0.3333, 0.2569], ["H", 0.6667, 0.6667, 0.2569], ["H", 0.8333, 0.0, 0.2569], ["H", 0.6667, 0.1667, 0.2569], ["H", 0.8333, 0.5, 0.2569], ["H", 0.0, 0.8333, 0.2569], ["H", 0.0, 0.3333, 0.2569], ["N", 0.1637, 0.6498, 0.681], ["O", 0.9061, 0.9866, 0.8063], ["Si", 0.7489, 0.5199, 0.656], ["O", 0.9525, 0.5624, 0.8612], ["Zr", 0.0785, 0.9629, 0.9268], ["O", 0.6339, 0.5397, 0.6764], ["N", 0.1939, 0.1143, 0.8069], ["Si", 0.5551, 0.3104, 0.8506], ["O", 0.1721, 0.7873, 0.7459], ["O", 0.1249, 0.305, 0.7202], ["Zr", 0.152, 0.3444, 0.9198], ["O", 0.9426, 0.5404, 0.7338], ["O", 0.0068, 0.3829, 0.8996], ["O", 0.158, 0.3426, 0.6335], ["Zr", 0.8408, 0.636, 0.8376], ["O", 0.4188, 0.2524, 0.8723], ["O", 0.4862, 0.2267, 0.8186], ["N", 0.8508, 0.2318, 0.7396], ["O", 0.979, 0.5011, 0.965], ["Si", 0.6054, 0.8076, 0.7294], ["Si", 0.9057, 0.8728, 0.7399], ["O", 0.4335, 0.9672, 0.791], ["N", 0.287, 0.9817, 0.9203], ["N", 0.1527, 0.6746, 0.9], ["Zr", 0.3774, 0.9485, 0.7511], ["O", 0.626, 0.2082, 0.8575], ["Si", 0.9892, 0.5259, 0.8946], ["O", 0.8987, 0.82, 0.9057], ["O", 0.2328, 0.2004, 0.6829], ["Zr", 0.0479, 0.7103, 0.7064], ["O", 0.1464, 0.8214, 0.9647], ["O", 0.3271, 0.6666, 0.6353], ["O", 0.9864, 0.441, 0.7819], ["O", 0.6378, 0.1655, 0.6831], ["Zr", 0.6456, 0.5736, 0.7731], ["O", 0.9382, 0.3257, 0.6887], ["Si", 0.4305, 0.0844, 0.9429], ["O", 0.6936, 0.7092, 0.8074], ["O", 0.5243, 0.0318, 0.6328], ["Zr", 0.6582, 0.9975, 0.9352], ["O", 0.4878, 0.5113, 0.6306], ["O", 0.3642, 0.6553, 0.863], ["O", 0.6584, 0.8483, 0.9631], ["Zr", 0.5899, 0.0643, 0.8216], ["O", 0.5617, 0.1358, 0.9186], ["Si", 0.8362, 0.5001, 0.9507], ["O", 0.3511, 0.1562, 0.6348], ["O", 0.321, 0.4855, 0.6841], ["Zr", 0.0529, 0.0094, 0.6768], ["O", 0.0045, 0.9932, 0.9642], ["Zr", 0.271, 0.7718, 0.9355], ["O", 0.6101, 0.8119, 0.6931], ["Si", 0.9053, 0.2692, 0.7761], ["O", 0.6495, 0.4813, 0.8501], ["O", 0.771, 0.9064, 0.7402], ["O", 0.4614, 0.8065, 0.9134], ["Zr", 0.4076, 0.0781, 0.6691], ["O", 0.8528, 0.7149, 0.7556], ["O", 0.8541, 0.5045, 0.9161], ["Si", 0.2766, 0.7654, 0.6565], ["O", 0.653, 0.9217, 0.8289], ["O", 0.1252, 0.1516, 0.9108], ["Zr", 0.2336, 0.7362, 0.8528], ["O", 0.8312, 0.659, 0.6341], ["O", 0.4177, 0.8886, 0.6742], ["O", 0.8169, 0.8293, 0.8543], ["O", 0.5034, 0.8744, 0.738], ["O", 0.6906, 0.3593, 0.9644], ["Si", 0.1392, 0.9581, 0.8268], ["O", 0.6323, 0.3757, 0.7411], ["Si", 0.9525, 0.2166, 0.7132], ["O", 0.9351, 0.8333, 0.7053], ["O", 0.0023, 0.989, 0.6353], ["O", 0.8095, 0.1499, 0.9625], ["O", 0.2106, 0.8336, 0.633], ["O", 0.9052, 0.0765, 0.6918], ["O", 0.8086, 0.542, 0.799], ["O", 0.3423, 0.5117, 0.9107], ["Si", 0.443, 0.6652, 0.8937], ["O", 0.3882, 0.1626, 0.7654], ["Si", 0.0426, 0.0841, 0.784], ["O", 0.643, 0.8251, 0.6359], ["Si", 0.2702, 0.338, 0.7031], ["N", 0.195, 0.9314, 0.8578], ["O", 0.4296, 0.1223, 0.7161], ["Si", 0.7702, 0.8323, 0.8896], ["N", 0.4731, 0.9772, 0.9632], ["Zr", 0.52, 0.6297, 0.6648], ["O", 0.033, 0.2307, 0.7822], ["O", 0.0106, 0.8129, 0.8118], ["Si", 0.4613, 0.2605, 0.7362], ["Si", 0.7634, 0.8682, 0.8225], ["O", 0.7621, 0.1862, 0.7965], ["O", 0.4469, 0.4035, 0.7878], ["Zr", 0.6703, 0.016, 0.6636], ["Zr", 0.7887, 0.36, 0.7151], ["O", 0.6773, 0.374, 0.6351], ["O", 0.1928, 0.9305, 0.6839], ["N", 0.0522, 0.0151, 0.7523], ["O", 0.3071, 0.6534, 0.9653], ["O", 0.8186, 0.1443, 0.6344], ["O", 0.3736, 0.1737, 0.964], ["O", 0.8302, 0.6403, 0.9643], ["O", 0.8572, 0.5227, 0.6812], ["O", 0.6084, 0.6924, 0.8915], ["Zr", 0.1016, 0.4497, 0.6617], ["Zr", 0.0172, 0.6353, 0.7797], ["O", 0.4322, 0.9294, 0.8538], ["O", 0.1611, 0.3339, 0.9631], ["O", 0.3933, 0.3562, 0.7256], ["O", 0.1637, 0.6869, 0.8121], ["Zr", 0.3999, 0.0602, 0.8806], ["Si", 0.3709, 0.2347, 0.7964], ["O", 0.7652, 0.9731, 0.901], ["O", 0.0003, 0.4949, 0.6316], ["O", 0.5586, 0.6511, 0.7441]]}, "definitions": "The barrier for holes is the channel's valence edge less the insulator's, and that for electrons is the insulator's conduction edge less the channel's. By our own rule, the glass's valence edge passes over one filled level for every 20 anions, which in oxides usually puts it 0.2 to 0.7 eV under the highest, and with nitrogen can put it further. Its conduction edge passes over up to as many empty levels that are spread over fewer than ten atoms.", "run_times": ["r²SCAN and HSE06 on the channel's crystal (8 atoms): 8 s on 16 vCPUs (Intel Xeon).", "melt, quench and vibrations of the glass with PET-MAD, 6 runs (110 atoms): 989 to 2,189 s each on 4 vCPUs (AMD EPYC, Intel Xeon).", "r²SCAN relaxation of the glass in the DFT code, 6 runs (110 atoms): 156 to 483 s each on 16 vCPUs (AMD EPYC).", "levels of the glass in the DFT code, once with HSE06 and twice with dielectric-dependent PBE0, 6 runs (110 atoms): 229 to 581 s each on 16 vCPUs (AMD EPYC, Intel Xeon).", "melt and quench of the insulator on the channel with PET-MAD, 10 runs (284 atoms): 714 to 1,800 s each on 16 vCPUs (AMD EPYC, Intel Xeon).", "r²SCAN relaxation of the stack in the DFT code, 10 runs (380 atoms): 240 to 315 s each on 16 vCPUs (AMD EPYC)."]}